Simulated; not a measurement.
{"formula": "Cs3Sr2Br4Cl3", "space_group": "Imm2", "property": "electric field gradients and quadrupole couplings", "method": {"name": "r²SCAN+rVV10", "program": "dft", "known_error": "In our tests on 74 crystals, 83 quadrupole couplings of various elements lay typically 10% from the measured ones, and within 25% four times in five, though small ones can be far off."}, "notes": ["The gradients are for atoms at rest. Vzz is the tensor's principal value of largest size. A coupling is the size of eQVzz/h, for the isotope's tabulated quadrupole moment Q (Stone, IAEA, INDC(NDS)-0833, 2021). A site's number counts its element's sites in the structure's order.", "The remaining notes are on the crystal's structure and ground state.", "The gap of a halide in r²SCAN+rVV10 is typically 25 to 35% too narrow, by our tests."], "caution": "Some of these results are doubtful; see the notes after them.", "structure": {"cell": {"a": 5.607, "b": 29.138, "c": 5.892}, "sites": [["Cs", "2a", 0, 0, 0], ["Cs", "4d", 0, 0.1797, 0.0435], ["Sr", "4d", 0, 0.4027, 0.0408], ["Br", "4d", 0, 0.3005, 0.0386], ["Br", "4d", 0, 0.4088, 0.5418], ["Cl", "2b", 0, 0.5, 0.0542], ["Cl", "4d", 0, 0.0954, 0.5502]], "relaxed_in": "r²SCAN+rVV10", "starting_structure": "a calculated one from the Alexandria database"}, "values": {"sites": {"Cs1": {"Vzz_1e21_V_per_m2": -1.67, "asymmetry": 0.47, "isotope": "133Cs", "quadrupole_coupling_size_MHz": 0.139, "highest_NQR_line_MHz": 0.029}, "Cs2": {"Vzz_1e21_V_per_m2": -3.42, "asymmetry": 0.08, "isotope": "133Cs", "quadrupole_coupling_size_MHz": 0.283, "highest_NQR_line_MHz": 0.061}, "Sr": {"Vzz_1e21_V_per_m2": 2.13, "asymmetry": 0.3, "isotope": "87Sr", "quadrupole_coupling_size_MHz": 15.7, "highest_NQR_line_MHz": 2.6}, "Br1": {"Vzz_1e21_V_per_m2": -1.31, "asymmetry": 0.43, "isotope": "79Br", "quadrupole_coupling_size_MHz": 9.76, "highest_NQR_line_MHz": 5.03}, "Br2": {"Vzz_1e21_V_per_m2": 2.95, "asymmetry": 0.54, "isotope": "79Br", "quadrupole_coupling_size_MHz": 22.0, "highest_NQR_line_MHz": 11.5}, "Cl1": {"Vzz_1e21_V_per_m2": 1.86, "asymmetry": 0.11, "Vzz_axis": "along b (towards a neighbouring Sr)", "isotope": "35Cl", "quadrupole_coupling_size_MHz": 3.67, "highest_NQR_line_MHz": 1.84}, "Cl2": {"Vzz_1e21_V_per_m2": 1.3, "asymmetry": 0.99, "isotope": "35Cl", "quadrupole_coupling_size_MHz": 2.57, "highest_NQR_line_MHz": 1.48}}}, "ground_state": {"method": "r²SCAN+rVV10", "program": "dft", "energy_above_hull_meV_per_atom": 45, "magnetic_order": "none"}, "notes_on_the_results": {"notes": ["By Löwdin's projections, Cl1's p orbital along the axis of Vzz holds 1.81 electrons, and the two across it 1.85 each on average; Cl2's p orbital along the axis of Vzz holds 1.81 electrons, and the two across it 1.85 each on average. These counts move charge from anions to cations, so they compare only between sites with like neighbours, and to about 0.03 electron. In our tests an imbalance of under 0.2 electron followed the gradient poorly.", "Where the asymmetry is near 1, Vzz's sign and axis say little."]}, "run_times": {"this_property": ["r²SCAN+rVV10 single point with electric field gradients (12 atoms, 80 k-points): 49 s on 4 vCPUs (Intel Xeon).", "r²SCAN+rVV10 single point (12 atoms, 80 k-points): 66 s on 4 vCPUs (Intel Xeon).", "Together these used 7.7 vCPU-minutes."]}}